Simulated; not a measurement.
{"property": "capture of carriers at a defect's level", "host": "β-Si₃N₄", "formula": "Si3N4", "space_group": "P6_3/m", "defect": "Si on a site of N next to an interstitial H", "symbol": "Si_N–H_i", "level": "(+2/+1)", "lies_on": "site 2 of N's 2 kinds (3 Si at a mean 1.74 Å in the crystal)", "method": "Every value is calculated by DFT, and not measured, in our plane-wave PAW DFT code. Each is under its method's name: the screened hybrid HSE06; DD-r²SCAN, which is r²SCAN with a share of 1/ε∞ = 0.248 of unscreened exact exchange; the middle-range hybrid HISS; or plain r²SCAN, whose gap is too narrow. The cell has 168 sites, on r²SCAN's lattice, with one mean-value k-point and smooth cutoffs centred on 480 eV (HSE06 and HISS) and 510 eV (DD-r²SCAN and r²SCAN). Each charge's start came from a search of many sites, shapes and spins in r²SCAN and HSE06, on an earlier build. HSE06 relaxed those starts. To find two states that a downhill path joins, one charge's structure is then given the other charge and relaxed. Each method relaxed both states at those spins, and followed each along the line through the minima, with closed shells kept unpolarised. Lower electronic states were searched for at both minima's structures, and not at the other points. The points take a looser SCF tolerance than the default, which moved a test's energy by under 0.2 meV. Where the carrier leaves its orbital on the defect, the difference of the two curves is extended as a straight line. Levels have Kumagai and Oba's correction (Phys. Rev. B 89, 195205), and count from that method's own band edges. The ions beyond the cell are added, as a second vibration that a point charge displaces, to the relaxation energies, Huang–Rhys factors, light, barriers and cross-sections. Cross-sections follow Alkauskas, Yan and Van de Walle (Phys. Rev. B 90, 075202), on each method's anharmonic curves. All take HSE06's electron–phonon coupling with the bands within 26 meV of the edge, uncorrected for the cell's charge, and a point charge's Sommerfeld factor at HSE06's harmonic mean mass. That analysis is by our own code. There is no spin–orbit coupling, dispersion term, vibrational entropy or narrowing of the gap by vibrations.", "lab_check": {"result": "This kind missed most of the marks that were set before it was compared with measurements. Only its levels passed. The figures are HSE06's, mostly for Si, Ge and GaN, and no gate oxide or silicon nitride was checked.", "levels": "Passed in HSE06 and DD-r²SCAN, and missed in the other two. 55 of 57 were found, and missed by 0.13 eV on average (10% of the gap), and by up to 0.67. DD-r²SCAN's missed by 0.13, HISS's by 0.18 and r²SCAN's by 0.28. Differences within a host missed by 0.14 eV, which is 90% of their mean size, though those over 0.2 eV had the right sign in 93% of pairs. The only three in oxides (Ga₂O₃ and ZnO) were all about 0.4 eV too shallow (34 to 71% of their depth). HSE06's gaps of GaN and AlN are 8% too narrow, and the other hybrids' 5 to 16% too wide. Oxides' gaps may be further off.", "relaxation_energies": "Missed. 20 were too large by 0.17 eV on average (53% of the measured mean), as an offset and not a factor, and the other hybrids' were larger still. In GaN about 0.07 eV of that comes from how the measured ones are defined. Changes within a host were good to 28%, and those over 0.1 eV had the right sign in 96% of pairs. Ten phonon energies were 37% too low, largely as they leave out the ions beyond the cell.", "light": "Missed. All 16 energies were too low, by 0.45 eV on average (17%; DD-r²SCAN's missed by 12% and HISS's by 11%) and by up to 1.3 in ZnO, though changes over 0.2 eV within a host all had the right sign. Ten widths in GaN were within 11% on average, but their order was unreliable.", "cross_sections": "Missed badly. 30 of 44 got a value. The 16 that release under three times their relaxation energy were off by a median factor of 10, and by up to 10⁵. The other 14 were off by a median factor of about 6,000, and by up to 10¹⁰ or more, nearly all too low, as were all 7 at attractive centres.", "barriers": "Missed. The cross-sections' own had a value for only 11, which missed by 0.02 eV on average, or as much as their size. Of the 16 classical barriers on the curves, 8 were under 0.1 eV, and the rest were 0.12 to 2.3 eV. So a high barrier or a small cross-section here doesn't show that the real capture is slow."}, "known_error": "A random sample, of 69 levels of 25 defects, was repeated in HSE06 in a cell about twice as large, at one k-point. In gaps over 2 eV the levels moved by 0.3% of the gap on average, the relaxation energies by 1.5% of their mean and the barriers by 5% of theirs. In narrower gaps those were 1.3%, 7% and 27%, the last mostly in a few cases. Cross-sections typically moved under twofold, but at worst by over 10⁵ (in Ge). By the later, fuller set of those repeats, about one in nine distances between the minima, and one in seven Huang–Rhys factors, moved by 10% or more. Searching 26 crossings in all coordinates changed their barriers by about 20% of their mean, and lowered 5 by over 0.1 eV. In a small cell, VASP's HSE06 repeated 172 sums of the two relaxation energies to 0.3% of their mean in the wider gaps, and to 0.5% in the narrower. In one more it ended in another electronic state, and was 55% higher. A barrier that rests on an extended curve is rough. Searching 61 defects again, with three times the random moves, found a lower state at 7 of their 183 stable charges (4%).", "definitions": "Q is the mass-weighted distance along the straight line from the higher charge's minimum (x = 0) to the lower's (x = 1). A charge's relaxation energy is its energy at the other's structure above its own minimum. Its phonon energy is from the cell's curvature along Q about that minimum, and its Huang–Rhys factor counts the phonons in its relaxation. A barrier on the curves is the least classical energy at which the two states meet, with the carrier at its band's edge. Tunnelling or a crossing off the line can make a real activation energy far lower, and a repulsive centre's field adds to it. Marcus's is (released − λ)²/4λ, for the mean relaxation energy λ, where the two are within twofold. A capture is inverted if it releases more than the final charge's relaxation energy. Light's energies are vertical ones, between the level and that band's edge. They're given where they lie in the gap and both charges keep the carrier on the defect, and don't show that it glows. A width is at half height, for a Gaussian. It takes one vibration along the line for all those in the cell, and so is narrower than they would give wherever soft and stiff ones both take part. A cross-section is for direct capture by many phonons alone, into one final structure, and is the coefficient over √(3kT/m), with the density-of-states mass. It leaves out capture through excited or hydrogen-like states, other vibrations, Auger capture and light, so a real one can be far larger. The carrier is taken to be in its band, though many oxides trap holes by themselves. A host's atom between the sites, with an empty site beside it, has sometimes just swung aside by about 1 Å, with its bonds whole. A small v is a vacancy.", "notes_with_values_in_HSE06_unless_they_name_another_method": ["Some of these results are doubtful; see the notes after them."], "band_gap_eV": {"HSE06": 5.77, "DD-r²SCAN": 6.95, "HISS": 6.62, "r²SCAN": 4.99}, "level_above_valence_band_eV": {"HSE06": 1.51, "DD-r²SCAN": 1.91, "HISS": 1.92, "r²SCAN": 0.82}, "distance_between_the_minima_u½Å": {"HSE06": 2.9, "DD-r²SCAN": 2.9, "HISS": 2.98, "r²SCAN": 2.81}, "longest_move_of_an_atom_Å": {"HSE06": 0.37, "DD-r²SCAN": 0.37, "HISS": 0.37, "r²SCAN": 0.35}, "part_of_each_relaxation_energy_from_ions_beyond_the_cell_eV": 0.21, "states": [{"charge": 2, "net_spin_μB": 0, "structure_in_HSE06": "One Si lies between the sites, with 4 N at 1.66 to 1.82 Å and 1 Si at 2.45 Å. One Si lies 0.99 Å from a 3-fold site of N, with 1 H at 1.46 Å, 2 N at 2.02 to 2.56 Å and 3 Si at 2.22 to 2.55 Å. One H lies between the sites, with 1 Si at 1.46 Å. A 4-fold site of Si is empty, 1.06 Å from the Si, 1.55 Å from the Si and 2.67 Å from the H.", "relaxation_energy_eV": {"HSE06": 1.41, "DD-r²SCAN": 1.45, "HISS": 1.56, "r²SCAN": 1.24}, "phonon_energy_meV": {"HSE06": 42, "DD-r²SCAN": 43, "HISS": 44, "r²SCAN": 41}, "Huang_Rhys_factor": {"HSE06": 30.0, "DD-r²SCAN": 31.0, "HISS": 32.0, "r²SCAN": 27.0}}, {"charge": 1, "net_spin_μB": 1, "structure_in_HSE06": "One H lies between the sites, with 1 Si at 1.47 Å. Those two atoms are 1.47 Å apart. Of the host's other atoms, these have drawn together: Si–N from 3.11 to 1.97 Å.", "relaxation_energy_eV": {"HSE06": 1.7, "DD-r²SCAN": 1.78, "HISS": 1.87, "r²SCAN": 1.63}, "phonon_energy_meV": {"HSE06": 39, "DD-r²SCAN": 40, "HISS": 41, "r²SCAN": 39}, "Huang_Rhys_factor": {"HSE06": 40.0, "DD-r²SCAN": 41.0, "HISS": 43.0, "r²SCAN": 38.0}}], "electron_capture": {"reaction": "Si_N–H_i(+2) + e⁻ → Si_N–H_i(+1)", "centre": "attractive", "energy_released_eV": {"HSE06": 4.25, "DD-r²SCAN": 5.04, "HISS": 4.71, "r²SCAN": 4.16}, "barrier_rests_on_an_extended_curve_in": "HSE06, DD-r²SCAN and r²SCAN", "barrier_on_the_curves_eV": {"DD-r²SCAN": "over 2.5", "HISS": "not found, as too few points count"}, "Marcus's_barrier_eV": {"HSE06": 1.17, "DD-r²SCAN": 1.81, "HISS": 1.31, "r²SCAN": 1.3}, "emitted_light_eV": {"HSE06": 2.56, "DD-r²SCAN": 3.25, "HISS": 2.84, "r²SCAN": 2.54}, "its_width_at_0_K_eV": {"HSE06": 0.65, "DD-r²SCAN": 0.68, "HISS": 0.68, "r²SCAN": 0.65}, "absorbed_light_that_frees_the_carrier_eV": {"HSE06": 5.67, "DD-r²SCAN": 6.49, "HISS": 6.26}, "doubts_on_the_cross_section": "With the coupling at Si_N–H_i(+2) instead, HSE06 gives under 1e-24 cm². An attractive centre often captures much faster through its hydrogen-like states.", "direct_multiphonon_cross_section_at_300_K_cm²": {"HSE06": 2.7e-23, "DD-r²SCAN": "under 1e-24", "r²SCAN": 5.1e-23}, "in_HSE06": {"coupling_eV_per_u½Å": 0.056, "coupling_taken_at": "Si_N–H_i(+1)", "Sommerfeld_factor_at_300_K": 29.0, "coefficient_at_300_K_cm³_per_s": 3.7e-16, "cross_section_cm²": {"150 K": 1.1e-23, "450 K": 1.1e-22}, "its_activation_energy_near_300_K_eV": 0.07}}, "hole_capture": {"reaction": "Si_N–H_i(+1) + h⁺ → Si_N–H_i(+2)", "centre": "repulsive", "energy_released_eV": {"HSE06": 1.51, "DD-r²SCAN": 1.91, "HISS": 1.92, "r²SCAN": 0.82}, "barrier_on_the_curves_eV": {"HSE06": 0.0, "DD-r²SCAN": 0.07, "HISS": 0.04, "r²SCAN": 0.05}, "Marcus's_barrier_eV": {"HSE06": 0.0, "DD-r²SCAN": 0.01, "HISS": 0.01, "r²SCAN": 0.06}, "emitted_light_eV": {"HSE06": 0.1, "DD-r²SCAN": 0.46, "HISS": 0.36}, "absorbed_light_that_frees_the_carrier_eV": {"HSE06": 3.21, "DD-r²SCAN": 3.7, "HISS": 3.79, "r²SCAN": 2.45}, "direct_multiphonon_cross_section_at_300_K_cm²": {"HSE06": 2.4e-18, "DD-r²SCAN": 6.1e-19, "HISS": 1.2e-18, "r²SCAN": 4.4e-19}, "its_range_among_the_hybrids_in_decades": 0.6, "in_HSE06": {"coupling_eV_per_u½Å": 0.027, "coupling_taken_at": "Si_N–H_i(+2)", "Sommerfeld_factor_at_300_K": 0.00019, "coefficient_at_300_K_cm³_per_s": 2.8e-11, "cross_section_cm²": {"150 K": 1.9e-19, "450 K": 7.4e-18}, "its_activation_energy_near_300_K_eV": 0.08}}, "agreement_between_methods": {"the_level_lies": {"in the gap's lower half": "HSE06, DD-r²SCAN, HISS and r²SCAN"}, "the_lower_barrier_on_the_curves_is": {"the hole's": "HSE06, DD-r²SCAN and r²SCAN"}, "the_electron's_capture_is": {"inverted": "HSE06, DD-r²SCAN, HISS and r²SCAN"}, "the_hole's_capture_is": {"inverted": "HSE06, DD-r²SCAN and HISS", "not inverted": "r²SCAN"}, "range_of_λ_among_the_hybrids_as_percent_of_its_mean": 10}, "atoms_in_HSE06": {"orbital_that_takes_the_carrier": "By Löwdin's projections at x = 0.5 and one k-point, which can make like atoms differ, it has 40% on Si2 (mostly p), 14% on N1 (mostly p), 9% on N3 (mostly p), 7% on Si1 (mostly p) and 6% on Si4 (mostly p), and 2% on the half of the atoms that is furthest from the defect.", "bonds_and_near_distances_that_change_most_Å_from_+2_to_+1": ["N1–Si2 2.024 → 2.566", "Si1–Si2 2.549 → 2.360", "Si1–N4 1.816 → 1.975", "Si4–Si2 2.328 → 2.195", "Si6–N1 1.883 → 1.754", "Si5–N1 1.885 → 1.768"], "columns": "atom | place at x = 0, in Å from the defect's middle | move to x = 1, in Å | moments at x = 0 and 1, in μB", "nearest_atoms": ["Si1 | -0.75 -1.53 -0.12 | 0.01 0.17 0.09 | 0.00 0.14", "Si2 | 0.01 0.89 0.15 | -0.25 0.07 -0.17 | 0.00 0.33", "H1 | 1.45 1.11 0.01 | -0.22 -0.08 -0.03 | 0.00 0.00", "N1 | 0.09 -0.80 1.25 | 0.04 -0.29 0.22 | 0.00 0.11", "N2 | -2.39 -1.27 -0.05 | -0.02 -0.01 0.02 | 0.00 0.04", "N3 | 0.13 -1.06 -1.51 | 0.00 -0.04 -0.02 | 0.00 0.11", "N4 | -0.88 -3.33 -0.04 | 0.02 0.01 0.01 | 0.00 0.00", "Si3 | -0.88 2.28 1.63 | -0.03 -0.03 -0.02 | 0.00 0.04", "Si4 | -0.89 2.15 -1.59 | -0.02 0.10 -0.07 | 0.00 0.04", "Si5 | -0.76 -0.44 2.89 | 0.04 -0.05 0.01 | 0.00 0.01", "Si6 | 1.79 -1.60 1.40 | -0.01 -0.07 0.05 | 0.00 0.01"]}, "curves_in_HSE06": {"columns": "x | Q in u½Å | the cell's energy in eV above its own minimum, of Si_N–H_i(+2) | of Si_N–H_i(+1). Brackets mark a point that the curve leaves out, as one charge's electrons are changing their state there or before it, and a dash one that wasn't obtained.", "points": ["-0.93 | -2.70 | 2.651 | –", "-0.73 | -2.12 | 1.447 | (4.375)", "-0.52 | -1.51 | 0.643 | 3.422", "-0.30 | -0.88 | 0.195 | 2.511", "0.00 | 0.00 | 0.000 | 1.491", "0.25 | 0.72 | 0.099 | 0.851", "0.50 | 1.45 | 0.358 | 0.384", "0.75 | 2.17 | 0.736 | 0.097", "1.00 | 2.90 | 1.208 | 0.000", "1.30 | 3.77 | 1.880 | 0.141", "1.62 | 4.70 | 2.705 | 0.596", "1.96 | 5.67 | (3.700) | 1.396", "2.31 | 6.70 | – | 2.598"]}, "host_crystal": {"primitive_cell_Å": ["0.0000 0.0000 -2.9061", "3.8027 -6.5865 0.0000", "-7.6055 0.0000 0.0000"], "supercell_matrix": [[0, 2, 1], [0, 1, -1], [-4, -1, 0]], "nearest_image_Å": 13.2, "means_over_directions_in_r²SCAN": {"optical_permittivity": 4.02, "static_permittivity": 7.75, "mean_longitudinal_optical_phonon_meV": 130}, "masses_of_one_band_and_valley_in_HSE06": {"electron": {"density_of_states": 0.71, "harmonic_mean": 0.47}, "hole": {"density_of_states": 1.0, "harmonic_mean": 0.96}}}, "notes_on_the_results": {"notes_with_values_in_HSE06_unless_they_name_another_method": ["This Si_N–H_i(+2) lies 0.66 eV above the lowest that was found at that charge, which lies on site 1 of N's 2 kinds (3 Si at a mean 1.73 Å in the crystal).", "Si_N–H_i(+1) is never the lowest charge (a negative U), by at least 0.41 eV: +2 and 0 are equal at 1.77 eV from the valence band's edge, though their lowest states and its own aren't all on one kind of site.", "In the search for starts this pair at +2 lay above its separated parts at every Fermi level, so there it isn't bound, and would last only while they can't move."]}, "run_times": ["HSE06 relaxation and search for lower electronic states in our DFT code, 4 runs (169 atoms): 21 to 27 s each on one H100.", "HSE06 in our DFT code: both charges' relaxations, the points of both curves, and the searches for lower electronic states (169 atoms): 127 s on one H100.", "HSE06 relaxation of the perfect supercell, and band edges in the primitive cell, in our DFT code (168 atoms): 27 s on one H200.", "HSE06 electron–phonon couplings with the band edges in our DFT code (169 atoms): 101 s on one H100.", "DD-r²SCAN in our DFT code: both charges' relaxations, the points of both curves, and the searches for lower electronic states (169 atoms): 207 s on one H100.", "DD-r²SCAN relaxation of the perfect supercell, and band edges in the primitive cell, in our DFT code (168 atoms): 17 s on one H200.", "HISS in our DFT code: both charges' relaxations, the points of both curves, and the searches for lower electronic states (169 atoms): 234 s on one H100.", "HISS relaxation of the perfect supercell, and band edges in the primitive cell, in our DFT code (168 atoms): 37 s on one H200.", "r²SCAN in our DFT code: both charges' relaxations, the points of both curves, and the searches for lower electronic states (169 atoms): 550 s on 32 vCPUs (Intel Xeon 6975P-C).", "r²SCAN relaxation of the perfect supercell, and band edges in the primitive cell, in our DFT code (168 atoms): 12 s on 32 vCPUs (AMD EPYC)."]}